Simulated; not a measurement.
{"formula": "ScCo2As2", "space_group": "P4/nmm", "property": "plasma frequency and Fermi velocity", "method": {"name": "r²SCAN", "program": "The DFT code and BoltzTraP2 26.3.1", "known_error": "In our tests on 28 metals, its plasma frequencies missed the measured ones by 13% in the median and were mostly too high, most of all in the magnets Fe and FeSn, at 1.7 and 2.6 times the measured."}, "notes": ["BoltzTraP2 interpolated the bands from 324 irreducible k-points. The sums over the Fermi surface are at 300 K, without spin–orbit coupling. The plasma frequency is Drude's, unscreened. All electrons are taken to have one mean free path λ, which isn't calculated. Correlations that make electrons heavier are left out.", "These are the figures of the magnetic order that is given, and can change much with that order.", "The remaining notes are on the crystal's structure and ground state.", "r²SCAN puts the magnetic metals Cr, Fe and Co too low in energy beside many of their compounds, so one that has been made can seem unstable, most of all where that element is among its competing phases.", "r²SCAN can give a metal moments that are too large, or that the real one lacks, and can choose the wrong order."], "caution": "The crystal's structure or ground state is in some doubt; see the notes after the results.", "values": {"plasma_frequency_eV": 4.01, "rms_fermi_velocity_1e5_m_per_s": 4.26, "resistivity_times_mean_free_path_1e-16_ohm_m2": 13.8, "lowest_plasma_frequency_eV": 2.78, "highest_plasma_frequency_eV": 4.5, "resistivity_times_mean_free_path_along_best_axis_1e-16_ohm_m2": 11.1, "resistivity_times_mean_free_path_along_worst_axis_1e-16_ohm_m2": 26.4, "spin_polarisation_of_current_percent": 22}, "structure": {"origin_choice": 2, "cell": {"a": 3.995, "c": 9.145}, "sites": [["Sc", "2c", 0.25, 0.25, 0.2503], ["Co", "2a", 0.75, 0.25, 0], ["Co", "2c", 0.25, 0.25, 0.6185], ["As", "2b", 0.75, 0.25, 0.5], ["As", "2c", 0.25, 0.25, 0.865]], "relaxed_in": "r²SCAN", "starting_structure": "a calculated one from the Alexandria database"}, "ground_state": {"method": "r²SCAN", "program": "dft", "energy_above_hull_meV_per_atom": 166, "magnetic_order": "ferromagnetic", "kind_of_order_is_decided_in_this_method": false}, "notes_on_the_results": {"notes": ["The plasma frequency is 4.50 eV in the ab plane and 2.78 along c, with a root mean square of 4.01.", "The resistivity times λ is 11.1 × 10⁻¹⁶ Ω m² in the ab plane and 26.4 along c, with a harmonic mean of 13.8.", "The mean plasma frequency is 3.13 eV for the majority spin and 2.51 eV for the minority spin, which add in squares. In these sums the two spins have 0.22 and 0.27 states per eV and atom, with root-mean-square velocities of 4.93 and 3.62 × 10⁵ m/s. With one relaxation time, the current's spin polarisation is 22%, in favour of the majority spin.", "The remaining notes are on the crystal's structure and ground state.", "The magnetic order is undecided, since the lowest states are too close to rank with confidence."]}, "run_times": {"this_property": ["r²SCAN single point with band energies, 5 runs (10 atoms, 1,024 k-points, spin-polarised): from 20 s (bands at 60 k-points) to 56 s (bands at 320 k-points) on 16 vCPUs, summing to 3.1 min.", "BoltzTraP2, band interpolation and Boltzmann transport, 3 runs (10 atoms): from 6 s (11 bands, 60 irreducible k-points) to 7 s (12 bands, 324 irreducible k-points) on 4 vCPUs (AMD EPYC), summing to 19 s.", "Together these used 51 vCPU-minutes."]}}